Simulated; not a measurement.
{"pair": "S–Ru", "atomic_numbers": [16, 44], "series": ["Short-range repulsion between S and another atom", "Short-range repulsion between Ru and another atom"], "about": "The energy of two neutral atoms as they're pushed together, over that of the separate atoms in the same method. It sets how an ion scatters and slows in plasma etching, sputtering and implantation. Each value is that of the lowest electronic state found with the nuclei at rest. A real collision can be too fast to stay in that state, and can eject electrons, and in a solid the neighbours change the last few eV.", "method": "All-electron calculations in PySCF, spin-unrestricted, with scalar relativity (spin-free X2C), Gaussian nuclei, density fitting and no spin–orbit coupling. The basis is Dyall's uncontracted all-electron triple-zeta one, to which we added even-tempered diffuse functions, and d and f functions in its gaps. It has no counterpoise correction. Of the functionals, r²SCAN is the main one, and only ωB97M-V has a term for dispersion.", "search": "At each distance r²SCAN searched the spins and the numbers of filled σ, π, δ and φ orbitals, in the like double-zeta basis, with real orbitals and the symmetry C2v. It moved one electron at a time, tried the neighbouring distances' configurations and orbitals, and tried opposite spins on the two atoms. The other methods ranked up to twelve of its configurations within 2 eV of its lowest, in that basis. Its own lowest few and each of theirs were then run in the triple-zeta basis, where each method gives its lowest. They all start from r²SCAN's orbitals, so they can miss a state that it puts higher or lacks, as where Hartree–Fock would part the two spins further, or slide into another of the same symmetry. No solution's stability was tested, so one may be a saddle point, and too high. For each free atom, up to eight within 2 eV were run in every method. A d-block atom was also run from every high-spin filling of its s and d orbitals, and of their hybrids. Under about 100 eV, Hartree–Fock then made a like search of its own for the pair, and gives the lower of its two results. MP2 and CCSD(T) weren't run on that search's states.", "correlated_methods": "CCSD(T) is unrestricted MP2 in the triple-zeta basis, plus the difference between CCSD(T) and MP2 in the double-zeta one, without its highest empty orbitals. For the pair it's the lowest over the configurations that are lowest in r²SCAN, ωB97M-V or MP2. A run with an amplitude over 0.6 has broken down, and isn't counted, for the pair or for an atom. CCSD(T) also needs the same Hartree–Fock determinant in both bases. So under 100 eV it isn't given where a jump in the difference between their MP2 correlation energies suggests otherwise, as at about 0.2% of points. MP2 and CCSD(T) correlate the outer 22 of the 60 electrons, and are given only at distances where a gap still lies between those and the rest. In MP2 tests of four heavy pairs that freeze shallow shells, that raised the repulsion by up to 4% at 20 to 110 eV, and by up to 16% at a few eV.", "formulas": "ZBL, Kr–C and Molière aren't calculations of this pair. They're the general screened Coulomb formulas that simulators of sputtering and implantation use, with the last two on Firsov's screening length, as in SDTrimSP's manual (Mutzke et al., report IPP 2019-02).", "numerical_checks": "A sample of 89 pairs was searched again, about twice as widely. Atoms with open d shells are the hardest to search, and there is one such atom in 39 of those pairs, and two in 14. Of the sample's 1845 distances, the second search was over 0.05 eV lower at 5 (at worst by 0.08 eV, for Mg–La at 2.2 Å, or 4% of its energy of 2.11 eV), and the first at 4 (at worst by 0.12 eV, for Br–Zr at 2 Å, or 7.1% of its energy of -1.67 eV). At 24 test geometries of 12 pairs, a much finer grid, exact integrals on the same density, and dropping fewer nearly dependent functions each moved r²SCAN's repulsion by at most 0.004 eV, and at most 0.7%.", "lab_check": "This sort of pair hasn't been checked against measurements, which we have only for pairs of noble gases. Pairs of noble gases missed our check against 26 curves of 14 pairs, which were fitted to the scattering of fast beams between 1954 and 1974, and mostly come from one review (Leonas, Sov. Phys. Usp. 15, 266 (1973)). At the middles of those curves, from 0.4 to 78 eV, r²SCAN's closest approach is off by a mean 5.4% (the mark was 5%, the signed mean is +3.7% and the worst 13%), CCSD(T)'s by 5.4% and the ZBL formula's by 9.7%. In its changes between pairs, of a mean 0.61 Å, r²SCAN is off by 21% (the mark was a third), with the right sign in 219 of the 222 over 0.1 Å.", "doubts": ["Some of these results are doubtful; see the notes after them."], "free_atoms_in_r²SCAN": {"S": {"spin": 2, "highest_filled_level_eV": -6.39}, "Ru": {"spin": 4, "highest_filled_level_eV": -4.29}}, "energies_eV": [{"distance_Å": 0.25, "r²SCAN": 7637.1, "LDA": 7619.3, "PBE0": 7633.7, "ωB97M-V": 7637.5, "Hartree–Fock": 7646.4, "ZBL": 7656.7, "Kr–C": 7590.8, "Molière": 7552.7}, {"distance_Å": 0.3, "r²SCAN": 5037.8, "LDA": 5021.9, "PBE0": 5035.1, "ωB97M-V": 5038.3, "Hartree–Fock": 5047.2, "MP2": 5043.1, "CCSD(T)": 5043.7, "ZBL": 4989.9, "Kr–C": 4987.1, "Molière": 5123.8}, {"distance_Å": 0.35, "r²SCAN": 3509.4, "LDA": 3494.8, "PBE0": 3507.3, "ωB97M-V": 3509.8, "Hartree–Fock": 3520.4, "MP2": 3515.2, "CCSD(T)": 3516.2, "ZBL": 3392.5, "Kr–C": 3410.9, "Molière": 3638.5}, {"distance_Å": 0.4, "r²SCAN": 2467.7, "LDA": 2456.6, "PBE0": 2466.0, "ωB97M-V": 2467.8, "Hartree–Fock": 2474.5, "MP2": 2471.1, "CCSD(T)": 2471.7, "ZBL": 2384.0, "Kr–C": 2405.3, "Molière": 2668.9}, {"distance_Å": 0.45, "r²SCAN": 1759.1, "LDA": 1750.0, "PBE0": 1757.9, "ωB97M-V": 1759.1, "Hartree–Fock": 1764.3, "MP2": 1760.9, "CCSD(T)": 1761.5, "ZBL": 1720.5, "Kr–C": 1738.1, "Molière": 2004.3}, {"distance_Å": 0.5, "r²SCAN": 1289.0, "LDA": 1281.5, "PBE0": 1288.3, "ωB97M-V": 1289.2, "Hartree–Fock": 1294.0, "MP2": 1290.3, "CCSD(T)": 1291.1, "ZBL": 1269.1, "Kr–C": 1281.7, "Molière": 1531.7}, {"distance_Å": 0.6, "r²SCAN": 739.3, "LDA": 732.7, "PBE0": 738.8, "ωB97M-V": 739.2, "Hartree–Fock": 744.8, "MP2": 740.0, "CCSD(T)": 741.0, "ZBL": 727.1, "Kr–C": 732.0, "Molière": 928.1}, {"distance_Å": 0.7, "r²SCAN": 449.2, "LDA": 443.7, "PBE0": 448.8, "ωB97M-V": 449.0, "Hartree–Fock": 454.1, "MP2": 449.8, "CCSD(T)": 450.7, "ZBL": 438.8, "Kr–C": 440.0, "Molière": 581.6}, {"distance_Å": 0.8, "r²SCAN": 278.1, "LDA": 273.4, "PBE0": 277.9, "ωB97M-V": 278.3, "Hartree–Fock": 283.0, "MP2": 279.0, "CCSD(T)": 279.8, "ZBL": 275.3, "Kr–C": 275.0, "Molière": 372.8}, {"distance_Å": 0.9, "r²SCAN": 168.2, "LDA": 164.2, "PBE0": 168.2, "ωB97M-V": 168.5, "Hartree–Fock": 173.8, "MP2": 168.3, "CCSD(T)": 169.6, "ZBL": 177.9, "Kr–C": 177.0, "Molière": 243.0}, {"distance_Å": 1.0, "r²SCAN": 100.9, "LDA": 97.53, "PBE0": 100.9, "ωB97M-V": 101.1, "Hartree–Fock": 106.1, "MP2": 100.5, "CCSD(T)": 101.9, "ZBL": 117.8, "Kr–C": 116.6, "Molière": 160.4}, {"distance_Å": 1.1, "r²SCAN": 61.07, "LDA": 58.1, "PBE0": 61.08, "ωB97M-V": 61.03, "Hartree–Fock": 65.77, "MP2": 60.43, "CCSD(T)": 61.78, "ZBL": 79.65, "Kr–C": 78.12, "Molière": 107.0}, {"distance_Å": 1.2, "r²SCAN": 36.65, "LDA": 33.75, "PBE0": 36.73, "ωB97M-V": 36.7, "Hartree–Fock": 41.55, "MP2": 35.56, "CCSD(T)": 37.05, "ZBL": 54.82, "Kr–C": 53.07, "Molière": 71.97}, {"distance_Å": 1.3, "r²SCAN": 21.18, "LDA": 18.25, "PBE0": 21.28, "ωB97M-V": 21.16, "Hartree–Fock": 26.05, "MP2": 19.72, "CCSD(T)": 21.21, "ZBL": 38.35, "Kr–C": 36.45, "Molière": 48.74}, {"distance_Å": 1.4, "r²SCAN": 11.37, "LDA": 8.587, "PBE0": 11.49, "ωB97M-V": 11.32, "Hartree–Fock": 16.06, "MP2": 9.828, "CCSD(T)": 11.29, "ZBL": 27.23, "Kr–C": 25.25, "Molière": 33.21}, {"distance_Å": 1.5, "r²SCAN": 5.209, "LDA": 2.559, "PBE0": 5.378, "ωB97M-V": 5.166, "Hartree–Fock": 9.57, "MP2": 3.67, "CCSD(T)": 5.071, "ZBL": 19.6, "Kr–C": 17.61, "Molière": 22.74}, {"distance_Å": 1.6, "r²SCAN": 1.297, "LDA": -1.12, "PBE0": 1.617, "ωB97M-V": 1.381, "Hartree–Fock": 5.31, "MP2": -0.056, "CCSD(T)": 1.229, "ZBL": 14.29, "Kr–C": 12.36, "Molière": 15.64}, {"distance_Å": 1.8, "r²SCAN": -3.038, "LDA": -4.52, "PBE0": -2.67, "ωB97M-V": -2.621, "Hartree–Fock": 0.763, "MP2": -3.229, "CCSD(T)": -2.538, "ZBL": 7.857, "Kr–C": 6.166, "Molière": 7.485}, {"distance_Å": 2.0, "r²SCAN": -4.331, "LDA": -5.668, "PBE0": -3.947, "ωB97M-V": -3.905, "Hartree–Fock": -0.838, "MP2": -4.127, "CCSD(T)": -3.842, "ZBL": 4.491, "Kr–C": 3.121, "Molière": 3.626}], "closest_approach": {"about": "The turning point of a head-on collision with that energy in the centre-of-mass frame, by interpolating each method's energies.", "values": [{"energy_eV": 1, "distance_Å": {"r²SCAN": 1.61, "LDA": 1.536, "PBE0": 1.62, "ωB97M-V": 1.613, "Hartree–Fock": 1.782, "MP2": 1.565, "CCSD(T)": 1.608, "ZBL": 2.596, "Kr–C": 2.341, "Molière": 2.362}, "formulas'_errors_in_%_of_r²SCAN's_distance": {"ZBL": 61.3, "Kr–C": 45.5, "Molière": 46.8}, "of_the_methods_but_Hartree–Fock": {"spread_in_%_of_r²SCAN's_distance": 5.2, "against_ZBL": "all stop the atoms closer together"}}, {"energy_eV": 3, "distance_Å": {"r²SCAN": 1.551, "LDA": 1.491, "PBE0": 1.558, "ωB97M-V": 1.551, "Hartree–Fock": 1.678, "MP2": 1.515, "CCSD(T)": 1.547, "ZBL": 2.152, "Kr–C": 2.012, "Molière": 2.053}, "formulas'_errors_in_%_of_r²SCAN's_distance": {"ZBL": 38.7, "Kr–C": 29.7, "Molière": 32.4}, "of_the_methods_but_Hartree–Fock": {"spread_in_%_of_r²SCAN's_distance": 4.3, "against_ZBL": "all stop the atoms closer together"}}, {"energy_eV": 10, "distance_Å": {"r²SCAN": 1.419, "LDA": 1.382, "PBE0": 1.42, "ωB97M-V": 1.418, "Hartree–Fock": 1.492, "MP2": 1.398, "CCSD(T)": 1.417, "ZBL": 1.718, "Kr–C": 1.66, "Molière": 1.721}, "formulas'_errors_in_%_of_r²SCAN's_distance": {"ZBL": 21.1, "Kr–C": 17.0, "Molière": 21.3}, "of_the_methods_but_Hartree–Fock": {"spread_in_%_of_r²SCAN's_distance": 2.7, "against_ZBL": "all stop the atoms closer together"}}, {"energy_eV": 30, "distance_Å": {"r²SCAN": 1.238, "LDA": 1.22, "PBE0": 1.238, "ωB97M-V": 1.238, "Hartree–Fock": 1.27, "MP2": 1.23, "CCSD(T)": 1.239, "ZBL": 1.371, "Kr–C": 1.353, "Molière": 1.427}, "formulas'_errors_in_%_of_r²SCAN's_distance": {"ZBL": 10.8, "Kr–C": 9.3, "Molière": 15.3}, "of_the_methods_but_Hartree–Fock": {"spread_in_%_of_r²SCAN's_distance": 1.5, "against_ZBL": "all stop the atoms closer together"}}, {"energy_eV": 100, "distance_Å": {"r²SCAN": 1.002, "LDA": 0.995, "PBE0": 1.002, "ωB97M-V": 1.002, "Hartree–Fock": 1.012, "MP2": 1.001, "CCSD(T)": 1.004, "ZBL": 1.041, "Kr–C": 1.038, "Molière": 1.117}, "formulas'_errors_in_%_of_r²SCAN's_distance": {"ZBL": 3.9, "Kr–C": 3.6, "Molière": 11.5}, "of_the_methods_but_Hartree–Fock": {"spread_in_%_of_r²SCAN's_distance": 0.9, "against_ZBL": "all stop the atoms closer together"}}, {"energy_eV": 300, "distance_Å": {"r²SCAN": 0.784, "LDA": 0.781, "PBE0": 0.784, "ωB97M-V": 0.784, "Hartree–Fock": 0.788, "MP2": 0.785, "CCSD(T)": 0.786, "ZBL": 0.781, "Kr–C": 0.781, "Molière": 0.85}, "formulas'_errors_in_%_of_r²SCAN's_distance": {"ZBL": -0.4, "Kr–C": -0.4, "Molière": 8.4}, "of_the_methods_but_Hartree–Fock": {"spread_in_%_of_r²SCAN's_distance": 0.6, "against_ZBL": "all stop the atoms farther apart"}}, {"energy_eV": 1000, "distance_Å": {"r²SCAN": 0.544, "LDA": 0.543, "PBE0": 0.544, "ωB97M-V": 0.544, "Hartree–Fock": 0.545, "MP2": 0.544, "CCSD(T)": 0.544, "ZBL": 0.541, "Kr–C": 0.543, "Molière": 0.585}, "formulas'_errors_in_%_of_r²SCAN's_distance": {"ZBL": -0.5, "Kr–C": -0.2, "Molière": 7.5}, "of_the_methods_but_Hartree–Fock": {"spread_in_%_of_r²SCAN's_distance": 0.3, "against_ZBL": "all stop the atoms farther apart"}}, {"energy_eV": 3000, "distance_Å": {"r²SCAN": 0.3721, "LDA": 0.3715, "PBE0": 0.372, "ωB97M-V": 0.3721, "Hartree–Fock": 0.3725, "MP2": 0.3723, "CCSD(T)": 0.3723, "ZBL": 0.367, "Kr–C": 0.3679, "Molière": 0.3806}, "formulas'_errors_in_%_of_r²SCAN's_distance": {"ZBL": -1.4, "Kr–C": -1.1, "Molière": 2.3}, "of_the_methods_but_Hartree–Fock": {"spread_in_%_of_r²SCAN's_distance": 0.2, "against_ZBL": "all stop the atoms farther apart"}}]}, "momentum_transfer_cross_section": {"about": "The classical scattering integral of 1 − cos θ over the impact area, at that energy in the centre-of-mass frame, by our own quadrature. A calculated curve counts only where it's positive, so the pair's attraction is left out. The nuclear stopping is the energy that the moving atom loses to one at rest, integrated over the impact area, and so is that area times half its loss in a head-on collision. It's for the elements' mean masses, and leaves out electronic stopping.", "values": [{"energy_eV": 100, "area_Å²": {"r²SCAN": 3.64, "LDA": 3.59, "PBE0": 3.64, "ωB97M-V": 3.64, "Hartree–Fock": 3.73, "MP2": 3.64, "CCSD(T)": 3.66, "ZBL": 4.04, "Kr–C": 4.0, "Molière": 4.57}, "formulas'_errors_in_%_of_r²SCAN's_area": {"ZBL": 10.7, "Kr–C": 9.7, "Molière": 25.4}, "nuclear_stopping": {"S on Ru": {"energy_in_the_laboratory_eV": 132, "eV_Å²": {"r²SCAN": 176.0, "ZBL": 194.0}}, "Ru on S": {"energy_in_the_laboratory_eV": 415, "eV_Å²": {"r²SCAN": 553.0, "ZBL": 613.0}}}}, {"energy_eV": 300, "area_Å²": {"r²SCAN": 2.32, "LDA": 2.3, "PBE0": 2.32, "ωB97M-V": 2.32, "Hartree–Fock": 2.34, "MP2": 2.32, "CCSD(T)": 2.33, "ZBL": 2.34, "Kr–C": 2.34, "Molière": 2.76}, "formulas'_errors_in_%_of_r²SCAN's_area": {"ZBL": 1.1, "Kr–C": 1.1, "Molière": 19.1}, "nuclear_stopping": {"S on Ru": {"energy_in_the_laboratory_eV": 395, "eV_Å²": {"r²SCAN": 335.0, "ZBL": 339.0}}, "Ru on S": {"energy_in_the_laboratory_eV": 1246, "eV_Å²": {"r²SCAN": 1060.0, "ZBL": 1070.0}}}}, {"energy_eV": 1000, "area_Å²": {"r²SCAN": 1.2, "LDA": 1.2, "PBE0": 1.2, "ωB97M-V": 1.2, "Hartree–Fock": 1.21, "MP2": 1.2, "CCSD(T)": 1.2, "ZBL": 1.18, "Kr–C": 1.18, "Molière": 1.4}, "formulas'_errors_in_%_of_r²SCAN's_area": {"ZBL": -2.0, "Kr–C": -1.6, "Molière": 16.1}, "nuclear_stopping": {"S on Ru": {"energy_in_the_laboratory_eV": 1317, "eV_Å²": {"r²SCAN": 579.0, "ZBL": 567.0}}, "Ru on S": {"energy_in_the_laboratory_eV": 4153, "eV_Å²": {"r²SCAN": 1820.0, "ZBL": 1790.0}}}}, {"energy_eV": 3000, "area_Å²": {"r²SCAN": 0.581, "LDA": 0.579, "PBE0": 0.581, "ωB97M-V": 0.581, "Hartree–Fock": 0.582, "MP2": 0.582, "CCSD(T)": 0.582, "ZBL": 0.568, "Kr–C": 0.572, "Molière": 0.64}, "formulas'_errors_in_%_of_r²SCAN's_area": {"ZBL": -2.2, "Kr–C": -1.5, "Molière": 10.2}, "nuclear_stopping": {"S on Ru": {"energy_in_the_laboratory_eV": 3952, "eV_Å²": {"r²SCAN": 840.0, "ZBL": 821.0}}, "Ru on S": {"energy_in_the_laboratory_eV": 12458, "eV_Å²": {"r²SCAN": 2650.0, "ZBL": 2590.0}}}}]}, "electronic_states": {"about": "In r²SCAN. The screening is the energy as a share of the bare nuclei's repulsion. The spin is the excess of electrons with one spin over those with the other, or 2S. Where S² is well over S(S + 1), the determinant mixes several spin states, and its spin needn't be the true ground state's. Other methods' spins are given where their lowest configuration's differs. A dipole is positive if the second atom's end is. The next configuration's energy is over the lowest's, and is given only where one that was run lies within 1 eV. It has to differ in its numbers of σ, π, δ or φ electrons, or of doubly filled orbitals.", "values": [{"distance_Å": 0.25, "screening": 0.188, "electrons": "24 σ, 27 π, 9 δ", "spin": 2, "S²": 2.18, "highest_filled_level_eV": -5.65, "dipole_D": -0.56, "starts_tried": 18}, {"distance_Å": 0.3, "screening": 0.149, "electrons": "25 σ, 27 π, 8 δ", "spin": 2, "S²": 2.46, "highest_filled_level_eV": -5.83, "dipole_D": -0.97, "next_configuration_eV": 0.09, "starts_tried": 19}, {"distance_Å": 0.35, "screening": 0.121, "electrons": "26 σ, 26 π, 8 δ", "spin": 2, "S²": 2.03, "highest_filled_level_eV": -5.3, "dipole_D": -2.16, "next_configuration_eV": 0.5, "starts_tried": 12}, {"distance_Å": 0.4, "screening": 0.0974, "electrons": "26 σ, 26 π, 8 δ", "spin": 2, "S²": 2.03, "highest_filled_level_eV": -5.25, "dipole_D": -2.2, "next_configuration_eV": 0.88, "starts_tried": 10}, {"distance_Å": 0.45, "screening": 0.0781, "electrons": "26 σ, 26 π, 8 δ", "spin": 2, "S²": 2.03, "highest_filled_level_eV": -5.06, "dipole_D": -2.14, "next_configuration_eV": 0.5, "starts_tried": 12}, {"distance_Å": 0.5, "screening": 0.0636, "electrons": "25 σ, 27 π, 8 δ", "spin": 2, "S²": 2.01, "highest_filled_level_eV": -4.79, "dipole_D": -0.01, "next_configuration_eV": 0.42, "starts_tried": 11}, {"distance_Å": 0.6, "screening": 0.0438, "electrons": "24 σ, 28 π, 8 δ", "spin": 0, "S²": 0.0, "highest_filled_level_eV": -5.41, "dipole_D": 3.95, "spin_in_other_methods": {"Hartree–Fock": 2}, "next_configuration_eV": 0.49, "starts_tried": 8}, {"distance_Å": 0.7, "screening": 0.031, "electrons": "24 σ, 28 π, 8 δ", "spin": 0, "S²": 0.0, "highest_filled_level_eV": -5.16, "dipole_D": 4.86, "spin_in_other_methods": {"Hartree–Fock": 2}, "next_configuration_eV": 0.21, "starts_tried": 9}, {"distance_Å": 0.8, "screening": 0.0219, "electrons": "26 σ, 26 π, 8 δ", "spin": 2, "S²": 2.01, "highest_filled_level_eV": -4.79, "dipole_D": 1.65, "next_configuration_eV": 0.1, "starts_tried": 16}, {"distance_Å": 0.9, "screening": 0.0149, "electrons": "26 σ, 26 π, 8 δ", "spin": 2, "S²": 2.02, "highest_filled_level_eV": -4.75, "dipole_D": 3.19, "starts_tried": 16}, {"distance_Å": 1.0, "screening": 0.00996, "electrons": "26 σ, 26 π, 8 δ", "spin": 2, "S²": 2.02, "highest_filled_level_eV": -4.32, "dipole_D": 2.5, "next_configuration_eV": 0.99, "starts_tried": 12}, {"distance_Å": 1.1, "screening": 0.00663, "electrons": "26 σ, 26 π, 8 δ", "spin": 2, "S²": 2.01, "highest_filled_level_eV": -4.1, "dipole_D": 1.87, "next_configuration_eV": 0.19, "starts_tried": 17}, {"distance_Å": 1.2, "screening": 0.00434, "electrons": "27 σ, 25 π, 8 δ", "spin": 2, "S²": 2.01, "highest_filled_level_eV": -4.13, "dipole_D": -0.02, "spin_in_other_methods": {"LDA": 0, "MP2": 0, "CCSD(T)": 0}, "next_configuration_eV": 0.22, "starts_tried": 39}, {"distance_Å": 1.3, "screening": 0.00272, "electrons": "28 σ, 24 π, 8 δ", "spin": 0, "S²": 0.0, "highest_filled_level_eV": -4.46, "dipole_D": -0.42, "spin_in_other_methods": {"Hartree–Fock": 4}, "next_configuration_eV": 0.21, "starts_tried": 36}, {"distance_Å": 1.4, "screening": 0.00157, "electrons": "28 σ, 24 π, 8 δ", "spin": 0, "S²": 0.0, "highest_filled_level_eV": -4.58, "dipole_D": -0.01, "spin_in_other_methods": {"Hartree–Fock": 4}, "next_configuration_eV": 0.33, "starts_tried": 36}, {"distance_Å": 1.5, "screening": 0.000771, "electrons": "28 σ, 24 π, 8 δ", "spin": 0, "S²": 0.0, "highest_filled_level_eV": -4.64, "dipole_D": 0.32, "spin_in_other_methods": {"Hartree–Fock": 4}, "next_configuration_eV": 0.22, "starts_tried": 39}, {"distance_Å": 1.6, "screening": 0.000205, "electrons": "27 σ, 26 π, 7 δ", "spin": 4, "S²": 6.01, "highest_filled_level_eV": -4.77, "dipole_D": 1.7, "spin_in_other_methods": {"LDA": 0, "ωB97M-V": 0, "MP2": 0, "CCSD(T)": 0}, "next_configuration_eV": 0.11, "starts_tried": 47}, {"distance_Å": 1.8, "screening": -0.000539, "electrons": "27 σ, 26 π, 7 δ", "spin": 4, "S²": 6.01, "highest_filled_level_eV": -5.08, "dipole_D": 2.45, "next_configuration_eV": 0.53, "starts_tried": 40}, {"distance_Å": 2.0, "screening": -0.000855, "electrons": "27 σ, 26 π, 7 δ", "spin": 4, "S²": 6.01, "highest_filled_level_eV": -5.13, "dipole_D": 3.35, "next_configuration_eV": 0.83, "starts_tried": 39}]}, "convergence_with_the_basis": [{"distance_Å": 0.35, "r²SCAN_eV": {"double_zeta": 3535.6, "triple_zeta": 3509.4, "quadruple_zeta": 3506.3}, "triple_over_quadruple_in_%": 0.1}, {"distance_Å": 0.8, "r²SCAN_eV": {"double_zeta": 281.4, "triple_zeta": 278.1, "quadruple_zeta": 277.5}, "triple_over_quadruple_in_%": 0.2}, {"distance_Å": 1.2, "r²SCAN_eV": {"double_zeta": 37.7, "triple_zeta": 36.65, "quadruple_zeta": 36.53}, "triple_over_quadruple_in_%": 0.4}, {"distance_Å": 1.5, "r²SCAN_eV": {"double_zeta": 5.66, "triple_zeta": 5.209, "quadruple_zeta": 5.183}, "triple_over_quadruple_in_%": 0.5}], "against_VASP": {"about": "How close VASP's PAW files can come. These are other runs than those above: r²SCAN without spin and with Fermi smearing of 0.3 eV, for the pair and its atoms, so that both codes treat spin and occupations alike. The values are free energies. VASP had its PBE-made files, a cubic box of 11 Å and the stated cutoff. Its error is against PySCF with all electrons, and includes those of its frozen cores, its overlapping spheres, its cutoff and its box, and that of PySCF's basis. The box's reached 3.5% in tests with Cs, at 3 eV. VASP's error is given as a percentage only where the all-electron repulsion is over 3 eV. A null is a run that didn't converge or finish, as VASP's may not where its spheres overlap far.", "values": [{"distance_Å": 0.9, "all_electrons_eV": 166.6, "VASP_eV": {"S and Ru at 400 eV": 91.14, "S and Ru_pv at 400 eV": 121.3, "S_h and Ru_sv_GW at 900 eV": 139.3}, "error_in_%": {"S and Ru at 400 eV": -45.3, "S and Ru_pv at 400 eV": -27.2, "S_h and Ru_sv_GW at 900 eV": -16.4}}, {"distance_Å": 1.0, "all_electrons_eV": 99.24, "VASP_eV": {"S and Ru at 400 eV": 61.92, "S and Ru_pv at 400 eV": 77.77, "S_h and Ru_sv_GW at 900 eV": 87.66}, "error_in_%": {"S and Ru at 400 eV": -37.6, "S and Ru_pv at 400 eV": -21.6, "S_h and Ru_sv_GW at 900 eV": -11.7}}, {"distance_Å": 1.1, "all_electrons_eV": 59.15, "VASP_eV": {"S and Ru at 400 eV": 42.35, "S and Ru_pv at 400 eV": 49.78, "S_h and Ru_sv_GW at 900 eV": 54.72}, "error_in_%": {"S and Ru at 400 eV": -28.4, "S and Ru_pv at 400 eV": -15.8, "S_h and Ru_sv_GW at 900 eV": -7.5}}, {"distance_Å": 1.2, "all_electrons_eV": 34.61, "VASP_eV": {"S and Ru at 400 eV": 28.75, "S and Ru_pv at 400 eV": 31.36, "S_h and Ru_sv_GW at 900 eV": 33.17}, "error_in_%": {"S and Ru at 400 eV": -16.9, "S and Ru_pv at 400 eV": -9.4, "S_h and Ru_sv_GW at 900 eV": -4.2}}, {"distance_Å": 1.3, "all_electrons_eV": 19.12, "VASP_eV": {"S and Ru at 400 eV": 18.41, "S and Ru_pv at 400 eV": 18.48, "S_h and Ru_sv_GW at 900 eV": 18.7}, "error_in_%": {"S and Ru at 400 eV": -3.7, "S and Ru_pv at 400 eV": -3.3, "S_h and Ru_sv_GW at 900 eV": -2.2}}, {"distance_Å": 1.4, "all_electrons_eV": 9.302, "VASP_eV": {"S and Ru at 400 eV": 10.06, "S and Ru_pv at 400 eV": 9.38, "S_h and Ru_sv_GW at 900 eV": 9.159}, "error_in_%": {"S and Ru at 400 eV": 8.1, "S and Ru_pv at 400 eV": 0.8, "S_h and Ru_sv_GW at 900 eV": -1.5}}, {"distance_Å": 1.5, "all_electrons_eV": 3.07, "VASP_eV": {"S and Ru at 400 eV": 3.784, "S and Ru_pv at 400 eV": 3.199, "S_h and Ru_sv_GW at 900 eV": 2.992}, "error_in_%": {"S and Ru at 400 eV": 23.3, "S and Ru_pv at 400 eV": 4.2, "S_h and Ru_sv_GW at 900 eV": -2.5}}, {"distance_Å": 1.6, "all_electrons_eV": -0.846, "VASP_eV": {"S and Ru at 400 eV": -0.444, "S and Ru_pv at 400 eV": -0.796, "S_h and Ru_sv_GW at 900 eV": -0.9}}, {"distance_Å": 1.8, "all_electrons_eV": -4.598, "VASP_eV": {"S and Ru at 400 eV": -4.528, "S and Ru_pv at 400 eV": -4.63, "S_h and Ru_sv_GW at 900 eV": -4.625}}, {"distance_Å": 2.0, "all_electrons_eV": -5.531, "VASP_eV": {"S and Ru at 400 eV": -5.534, "S and Ru_pv at 400 eV": -5.559, "S_h and Ru_sv_GW at 900 eV": -5.543}}, {"distance_Å": 2.2, "all_electrons_eV": -5.269, "VASP_eV": {"S and Ru at 400 eV": -5.285, "S and Ru_pv at 400 eV": -5.283, "S_h and Ru_sv_GW at 900 eV": -5.27}}]}, "notes_on_the_results": {"doubts": ["At 0.8 Å a coupled-cluster amplitude is over 0.25, so one determinant describes the pair poorly, and MP2 and CCSD(T) are less sure there."]}, "run_times": ["a free atom's levels in PySCF, in r²SCAN and then Hartree–Fock, to choose its frozen core, 2 runs (1 atoms): 3 to 31 s each on 16 vCPUs (AMD EPYC).", "all-electron runs of a free atom in PySCF: a search of its configurations in r²SCAN, and then LDA, PBE0, ωB97M-V, Hartree–Fock, MP2 and CCSD(T), 2 runs (1 atoms): 8 to 129 s each on 16 vCPUs (AMD EPYC, Intel Xeon).", "all-electron runs of the pair at each distance in PySCF: a search of its configurations in r²SCAN, and then LDA, PBE0, ωB97M-V, Hartree–Fock, MP2 and CCSD(T) (2 atoms): 2,168 s on 32 vCPUs (AMD EPYC).", "a search of the pair's configurations, in all-electron Hartree–Fock in PySCF (2 atoms): 671 s on 16 vCPUs (AMD EPYC).", "all-electron runs of a free atom in PySCF, from each high-spin filling of its s and d orbitals: r²SCAN, LDA, PBE0, ωB97M-V, Hartree–Fock, MP2 and CCSD(T) (1 atoms): 512 s on 16 vCPUs (AMD EPYC).", "all-electron r²SCAN single points without spin in PySCF, of the pair and its atoms (2 atoms): 84 s on 16 vCPUs (AMD EPYC)."]}